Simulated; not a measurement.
{"formula": "C3H10Br3NSn", "space_group": "P2_1", "property": "electric field gradients and quadrupole couplings", "method": {"name": "r²SCAN+rVV10", "program": "dft", "known_error": "In our tests on 74 crystals, 83 quadrupole couplings of various elements lay typically 10% from the measured ones, and within 25% four times in five, though small ones can be far off."}, "notes": ["The gradients are for atoms at rest. Vzz is the tensor's principal value of largest size. A coupling is the size of eQVzz/h, for the isotope's tabulated quadrupole moment Q (Stone, IAEA, INDC(NDS)-0833, 2021). A site's number counts its element's sites in the structure's order.", "Spin–orbit coupling is left out, which can move the gradients at and beside Sn. In our tests it moved some heavy elements' by next to nothing, and Bi's in Bi₂Se₃ by over half.", "Our tests had no ²H, and no ¹⁴N in a molecule. Where water or a CH₃, NH₃ or NH₄ group turns, a measured coupling is an average, and can be far smaller.", "The remaining notes are on the crystal's structure and ground state.", "In a crystal of molecules, the gap in r²SCAN+rVV10 was typically 35 to 45% narrower than by G₀W₀ in our tests.", "With spin–orbit coupling a gap in r²SCAN+rVV10 is usually too narrow, so it needn't be nearer the real one than the gap without."], "structure": {"cell": {"a": 6.172, "b": 12.323, "c": 6.41, "beta": 95.9}, "sites": [["N", "2a", 0.0297, -0.0023, 0.0862], ["H", "2a", 0.0816, 0.5521, 0.6328], ["H", "2a", 0.0814, 0.9278, 0.7958], ["H", "2a", 0.0645, 0.1505, 0.9484], ["H", "2a", 0.1682, 0.5008, 0.2003], ["H", "2a", 0.1289, 0.9425, 0.17], ["H", "2a", 0.1384, 0.3707, 0.0792], ["H", "2a", 0.2516, 0.4539, 0.7749], ["H", "2a", 0.2455, 0.5907, 0.8674], ["H", "2a", 0.2187, 0.1316, 0.1981], ["H", "2a", 0.3029, 0.0681, 0.9683], ["Sn", "2a", 0.4278, 0.774, 0.4926], ["C", "2a", 0.0546, 0.4451, 0.1147], ["C", "2a", 0.1512, 0.5255, 0.787], ["C", "2a", 0.1646, 0.0944, 0.0479], ["Br", "2a", -0.0114, 0.7652, 0.4464], ["Br", "2a", 0.423, 0.7893, 0.0731], ["Br", "2a", 0.419, 0.9906, 0.5386]], "relaxed_in": "r²SCAN+rVV10", "starting_structure": "a measured one from the Crystallography Open Database"}, "values": {"sites": {"N": {"Vzz_1e21_V_per_m2": -1.27, "asymmetry": 0.06, "isotope": "14N", "quadrupole_coupling_size_MHz": 0.628, "highest_NQR_line_MHz": 0.481}, "H1": {"Vzz_1e21_V_per_m2": 2.73, "asymmetry": 0.09, "isotope": "2H", "quadrupole_coupling_size_MHz": 0.188, "highest_NQR_line_MHz": 0.145}, "H2": {"Vzz_1e21_V_per_m2": 2.74, "asymmetry": 0.08, "isotope": "2H", "quadrupole_coupling_size_MHz": 0.189, "highest_NQR_line_MHz": 0.146}, "H3": {"Vzz_1e21_V_per_m2": 2.69, "asymmetry": 0.09, "isotope": "2H", "quadrupole_coupling_size_MHz": 0.186, "highest_NQR_line_MHz": 0.143}, "H4": {"Vzz_1e21_V_per_m2": 2.72, "asymmetry": 0.09, "isotope": "2H", "quadrupole_coupling_size_MHz": 0.188, "highest_NQR_line_MHz": 0.145}, "H5": {"Vzz_1e21_V_per_m2": 2.98, "asymmetry": 0.01, "isotope": "2H", "quadrupole_coupling_size_MHz": 0.206, "highest_NQR_line_MHz": 0.155}, "H6": {"Vzz_1e21_V_per_m2": 2.74, "asymmetry": 0.09, "isotope": "2H", "quadrupole_coupling_size_MHz": 0.189, "highest_NQR_line_MHz": 0.146}, "H7": {"Vzz_1e21_V_per_m2": 2.74, "asymmetry": 0.08, "isotope": "2H", "quadrupole_coupling_size_MHz": 0.19, "highest_NQR_line_MHz": 0.146}, "H8": {"Vzz_1e21_V_per_m2": 2.68, "asymmetry": 0.09, "isotope": "2H", "quadrupole_coupling_size_MHz": 0.185, "highest_NQR_line_MHz": 0.143}, "H9": {"Vzz_1e21_V_per_m2": 2.75, "asymmetry": 0.09, "isotope": "2H", "quadrupole_coupling_size_MHz": 0.19, "highest_NQR_line_MHz": 0.147}, "H10": {"Vzz_1e21_V_per_m2": 2.73, "asymmetry": 0.08, "isotope": "2H", "quadrupole_coupling_size_MHz": 0.189, "highest_NQR_line_MHz": 0.145}, "Sn": {"Vzz_1e21_V_per_m2": -12.7, "asymmetry": 0.12}, "C1": {"Vzz_1e21_V_per_m2": 4.1, "asymmetry": 0.1}, "C2": {"Vzz_1e21_V_per_m2": 4.14, "asymmetry": 0.08}, "C3": {"Vzz_1e21_V_per_m2": 4.13, "asymmetry": 0.02}, "Br1": {"Vzz_1e21_V_per_m2": 27.1, "asymmetry": 0.04, "Vzz_axis": "towards a neighbouring Sn", "isotope": "79Br", "quadrupole_coupling_size_MHz": 203, "highest_NQR_line_MHz": 101}, "Br2": {"Vzz_1e21_V_per_m2": 26.7, "asymmetry": 0.11, "Vzz_axis": "along c (towards a neighbouring Sn)", "isotope": "79Br", "quadrupole_coupling_size_MHz": 200, "highest_NQR_line_MHz": 100.0}, "Br3": {"Vzz_1e21_V_per_m2": 26.5, "asymmetry": 0.06, "Vzz_axis": "towards a neighbouring Sn", "isotope": "79Br", "quadrupole_coupling_size_MHz": 198, "highest_NQR_line_MHz": 99.0}}}, "ground_state": {"method": "r²SCAN+rVV10", "program": "dft", "energy_above_hull_meV_per_atom": 67, "magnetic_order": "none"}, "notes_on_the_results": {"notes": ["By Löwdin's projections, Br1's p orbital along the axis of Vzz holds 1.62 electrons, and the two across it 1.93 each on average; Br2's p orbital along the axis of Vzz holds 1.63 electrons, and the two across it 1.93 each on average; Br3's p orbital along the axis of Vzz holds 1.63 electrons, and the two across it 1.92 each on average. These counts move charge from anions to cations, so they compare only between sites with like neighbours, and to about 0.03 electron. In our tests such counts followed large changes of a gradient, but not always those of about 10%.", "The remaining notes are on the crystal's structure and ground state.", "Its volume ends 7% smaller than in the measured structure from which it began. The calculation leaves out thermal and zero-point expansion."]}, "run_times": {"this_property": ["r²SCAN+rVV10 single point with electric field gradients (36 atoms, 84 k-points): 27 s on 16 vCPUs (Intel Xeon).", "r²SCAN+rVV10 single point (36 atoms, 84 k-points): 52 s on 16 vCPUs (Intel Xeon).", "Together these used 21 vCPU-minutes."]}}